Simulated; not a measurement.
{"material": "amorphous Zr₄₄Y₂₈Hf₁₅Si₁₃ oxide", "family": "amorphous high-κ oxides", "design": {"base": "Zr", "second": "Y", "second_percent": 28, "third": "Hf", "third_percent": 15, "fourth": "Si", "fourth_percent": 13, "nitrogen": 0}, "nominal_atomic_percent": {"Hf": 5.24, "O": 65.03, "Si": 4.55, "Y": 9.79, "Zr": 15.38}, "method": "One cell of this glass, which learned potentials quenched from the melt and DFT then relaxed. One cell's values scatter about the glass's. Springs kept the hot anions from pairing. So fast a quench leaves more disorder than a real glass has, and the composition may really crystallise or unmix. VASP then calculated the cells in r²SCAN+rVV10 at one k-point, without spin. A cell counts as relaxed if no force is over 0.15 eV/Å. A learned potential proposes how the ions follow a strain or a field, and directions in which it slides are pinned. That can leave one cell's modulus a fifth too high. The moduli are Voigt's averages, an upper bound. Neighbours are counted within 1.32 times the cation's usual distance to its three nearest anions, and their means are over the cations. The mean bond length averages each kind of bond's median. The formation energy is from the elements' crystals and molecules, whose runs had their own cutoff and k-meshes, with no correction. The electrons' responses are plain r²SCAN's. The spectrum is of independent electrons on a finer mesh, with the empty bands raised by HSE06's shift. Tauc's line is fitted where α is 30,000 to 200,000 per cm, and no gap is given where it ends well below the cells' lowest transitions. The index is at 633 nm, from ε∞ in a finite field, with that spectrum's dispersion.", "check_against_measurements": {"summary": "Against measurements on dense films and bulk glasses of oxides and oxynitrides, this method's mean error, and its root-mean-square error in a change, were: density 1% low and 5% (45 cases); Young's modulus 18% low and 21% (29 cases); index 1% high and 3% (34 cases); dielectric constant κ 3% low and 37% (76 cases); Tauc gap 13% low and 23% (31 cases, and 1 with no value). Over amorphous materials of all sorts, they were 1% high and 2% for 50 bond lengths, and 1% high and 13% for 53 coordination numbers. No formation energy or thermal conductivity was compared.", "properties": {"density": {"bar": "met", "least_change_taken_as_resolved": "12%"}, "Young's modulus": {"bar": "missed, with an error in a change of 21% (23% among films), against a bar of 11% and 64% for predicting no change", "least_change_taken_as_resolved": "26%"}, "refractive index": {"bar": "missed, with an error in a change of 4.1% among films, against a bar of 3.5% and 19% for predicting no change", "least_change_taken_as_resolved": "7%"}, "dielectric constant κ": {"bar": "missed, with an error in a change of 37% (45% among films), against a bar of 15% and 90% for predicting no change", "least_change_taken_as_resolved": "57%"}, "Tauc gap": {"bar": "missed, with an error in a change of 23%, against a bar of 9% and 39% for predicting no change", "least_change_taken_as_resolved": "26%"}, "mean bond length": {"bar": "missed, with an error in a change of 2.7% among films, against a bar of 2% and 22% for predicting no change", "least_change_taken_as_resolved": "4%"}, "mean coordination number": {"bar": "missed, with an error in a change of 13% (15% among films), against a bar of 10% and 69% for predicting no change", "least_change_taken_as_resolved": "17%"}}}, "known_limit": "In the comparison with measurements, five of nine films with much La or Zr had a calculated κ of 1.6 to 1.8 times the measured one, though two of LaLuO₃ had a third too little. So a rise in κ that comes from adding either may not be real.", "atoms_in_the_cell": {"Hf": 5, "O": 67, "Si": 5, "Y": 10, "Zr": 16}, "density_g_per_cm3": 5.583, "youngs_modulus_gpa": 126.593, "mean_coordination": 6.194, "mean_bond_length_angstrom": 2.143, "formation_energy_ev_per_atom": -3.641, "bulk_modulus_gpa": 108.336, "shear_modulus_gpa": 48.494, "failures": [], "structure_from_the_learned_potential": {"cubic_cell_side_angstrom": 10.994, "positions_angstrom": {"Hf": [[8.914, 9.38, 3.114], [2.363, 4.967, 5.883], [5.478, 10.51, 1.668], [1.099, 8.222, 4.208], [1.283, 7.801, 1.082]], "O": [[8.448, 5.46, 2.216], [1.939, 0.803, 3.857], [4.58, 6.881, 2.375], [3.785, 10.503, 7.036], [5.51, 6.635, 10.192], [1.075, 3.725, 4.757], [10.846, 3.963, 1.879], [6.171, 1.477, 1.141], [8.643, 4.254, 10.208], [1.22, 1.84, 0.916], [4.653, 1.459, 8.9], [10.523, 2.183, 8.943], [9.266, 3.431, 3.877], [2.031, 8.958, 2.598], [7.868, 10.021, 10.574], [8.221, 3.611, 7.886], [5.055, 7.301, 5.026], [4.954, 1.273, 5.741], [8.759, 8.218, 8.955], [2.238, 9.311, 5.529], [10.969, 8.305, 7.331], [10.028, 2.814, 6.41], [0.108, 7.026, 2.682], [1.874, 5.826, 1.093], [8.59, 2.585, 1.571], [7.587, 10.765, 2.349], [2.996, 7.76, 10.976], [10.109, 9.244, 1.503], [6.775, 2.893, 4.111], [6.412, 4.761, 6.37], [10.562, 10.549, 8.866], [2.056, 1.335, 6.293], [3.249, 5.25, 9.704], [5.967, 4.959, 1.235], [8.345, 10.301, 4.896], [4.847, 10.685, 3.523], [3.532, 3.854, 0.985], [8.512, 8.05, 6.361], [2.245, 2.609, 9.726], [0.315, 4.768, 10.053], [7.722, 1.73, 9.563], [3.601, 3.729, 7.052], [6.281, 5.592, 3.74], [7.621, 1.547, 6.372], [10.49, 1.403, 3.126], [10.968, 7.511, 10.518], [5.363, 9.432, 8.99], [7.701, 7.87, 3.411], [2.066, 0.229, 8.784], [3.992, 0.158, 0.55], [10.734, 0.276, 6.337], [10.693, 9.546, 4.053], [6.232, 9.578, 6.088], [5.909, 8.725, 0.909], [6.197, 7.124, 7.603], [1.031, 4.744, 7.473], [6.016, 3.724, 9.561], [8.113, 10.386, 7.599], [1.201, 9.963, 0.05], [1.041, 6.447, 5.165], [9.679, 6.075, 7.918], [8.702, 5.485, 5.315], [3.569, 5.225, 4.272], [2.393, 8.575, 8.337], [3.282, 6.369, 7.138], [10.017, 0.49, 0.289], [8.06, 7.288, 0.306]], "Si": [[9.899, 2.781, 2.519], [4.731, 6.208, 3.851], [7.575, 3.38, 9.368], [7.84, 9.57, 6.239], [9.546, 7.638, 7.657]], "Y": [[4.319, 8.346, 6.934], [1.667, 6.485, 8.827], [9.681, 5.748, 0.381], [5.906, 0.298, 7.632], [6.651, 0.773, 4.442], [3.332, 9.704, 10.001], [4.585, 2.317, 10.89], [5.003, 5.245, 8.214], [10.511, 5.331, 3.964], [0.863, 10.914, 2.125]], "Zr": [[8.069, 0.845, 0.409], [10.313, 4.168, 8.297], [1.26, 9.97, 7.341], [0.502, 1.835, 5.029], [9.882, 9.361, 10.437], [0.728, 0.99, 10.109], [3.999, 5.896, 0.48], [6.738, 8.164, 9.781], [3.053, 2.04, 7.921], [7.155, 3.965, 2.45], [1.596, 3.84, 0.437], [9.397, 1.074, 7.561], [3.446, 0.154, 5.077], [6.976, 6.532, 5.686], [6.781, 6.944, 1.83], [7.988, 3.535, 5.749]]}}, "structure_relaxed_by_dft": {"cubic_cell_side_angstrom": 10.982, "positions_angstrom": {"Hf": [[8.912, 9.369, 3.112], [2.357, 4.965, 5.892], [5.472, 10.5, 1.674], [1.118, 8.208, 4.199], [1.277, 7.805, 1.074]], "O": [[8.429, 5.445, 2.206], [1.938, 0.814, 3.853], [4.563, 6.886, 2.366], [3.778, 10.505, 7.039], [5.505, 6.638, 10.19], [1.077, 3.714, 4.778], [10.84, 3.951, 1.885], [6.163, 1.486, 1.143], [8.639, 4.231, 10.204], [1.232, 1.825, 0.931], [4.645, 1.466, 8.903], [10.507, 2.182, 8.948], [9.272, 3.419, 3.886], [2.045, 8.946, 2.589], [7.865, 10.003, 10.556], [8.212, 3.597, 7.878], [5.048, 7.293, 5.021], [4.951, 1.282, 5.736], [8.763, 8.216, 8.935], [2.255, 9.299, 5.513], [10.958, 8.303, 7.303], [10.024, 2.819, 6.419], [0.117, 7.019, 2.677], [1.862, 5.826, 1.086], [8.579, 2.574, 1.573], [7.575, 10.742, 2.337], [2.975, 7.735, 10.922], [10.111, 9.212, 1.501], [6.777, 2.893, 4.109], [6.409, 4.758, 6.361], [10.562, 10.541, 8.856], [2.034, 1.31, 6.303], [3.257, 5.209, 9.693], [5.941, 4.954, 1.226], [8.343, 10.293, 4.881], [4.836, 10.675, 3.523], [3.513, 3.849, 1.005], [8.506, 8.045, 6.341], [2.23, 2.614, 9.724], [0.313, 4.778, 10.044], [7.713, 1.711, 9.536], [3.6, 3.727, 7.043], [6.264, 5.583, 3.722], [7.62, 1.544, 6.358], [10.467, 1.379, 3.129], [10.96, 7.501, 10.49], [5.359, 9.436, 8.976], [7.693, 7.859, 3.393], [2.068, 0.234, 8.781], [3.979, 0.159, 0.557], [10.704, 0.273, 6.326], [10.691, 9.521, 4.058], [6.224, 9.582, 6.066], [5.901, 8.723, 0.905], [6.209, 7.133, 7.601], [1.036, 4.751, 7.477], [6.009, 3.72, 9.556], [8.104, 10.374, 7.595], [1.2, 9.942, 0.049], [1.043, 6.44, 5.164], [9.645, 6.059, 7.89], [8.69, 5.489, 5.293], [3.552, 5.22, 4.265], [2.385, 8.579, 8.324], [3.284, 6.371, 7.137], [10.01, 0.48, 0.3], [8.051, 7.279, 0.288]], "Si": [[9.887, 2.766, 2.521], [4.716, 6.204, 3.842], [7.564, 3.367, 9.359], [7.835, 9.565, 6.227], [9.539, 7.627, 7.635]], "Y": [[4.317, 8.35, 6.923], [1.688, 6.494, 8.851], [9.672, 5.744, 0.384], [5.899, 0.311, 7.633], [6.641, 0.775, 4.441], [3.337, 9.698, 9.99], [4.559, 2.313, 10.893], [5.002, 5.238, 8.198], [10.508, 5.321, 3.96], [0.884, 10.91, 2.125]], "Zr": [[8.061, 0.835, 0.411], [10.307, 4.169, 8.295], [1.255, 9.974, 7.33], [0.486, 1.824, 5.033], [9.882, 9.348, 10.423], [0.726, 0.995, 10.105], [3.989, 5.885, 0.481], [6.737, 8.155, 9.743], [3.044, 2.043, 7.92], [7.127, 3.951, 2.442], [1.585, 3.841, 0.444], [9.377, 1.075, 7.57], [3.44, 0.158, 5.07], [6.973, 6.527, 5.672], [6.768, 6.934, 1.809], [7.987, 3.535, 5.746]]}}, "run_times": ["melt and quench on the learned potential PET-MAD-S 1.6 (with VASP's single points, to correct its pressure), 6 runs (100 to 103 atoms): 5,755 to 7,686 s each on 4 vCPUs (AMD EPYC).", "r²SCAN+rVV10 relaxation in VASP, 6 runs (100 to 103 atoms): 294 to 605 s each on 16 vCPUs (AMD EPYC, Intel Xeon).", "r²SCAN response to a field in VASP, 4 runs (100 to 103 atoms): 863 to 2,780 s each on 16 vCPUs (AMD EPYC, Intel Xeon).", "r²SCAN+rVV10 force constants in VASP, 4 runs (100 to 103 atoms): 537 to 820 s each on 16 vCPUs (AMD EPYC, Intel Xeon).", "r²SCAN+rVV10 elastic constants in VASP, 5 runs (100 to 103 atoms): 559 to 1,182 s each on 16 vCPUs (AMD EPYC, Intel Xeon).", "HSE06 levels in VASP, 4 runs (100 to 103 atoms): 192 to 348 s each on 16 vCPUs (AMD EPYC).", "r²SCAN optical spectrum in VASP, 4 runs (100 to 103 atoms): 400 to 889 s each on 16 vCPUs (AMD EPYC).", "r²SCAN+rVV10 elastic constants in VASP, with no result: 765 s on 16 vCPUs (Intel Xeon)."]}